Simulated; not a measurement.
{"formula": "Ba3BiI3", "space_group": "Pm-3m", "property": "Bader charges", "method": {"name": "r²SCAN+rVV10, with Bader's analysis of the density", "program": "our DFT code", "known_error": "In our tests on over 100 crystals, our DFT code's and VASP's mean charges of an element differed by 0.01 e in the median, and by about 0.3 e at most, in perchlorates, where our DFT code's match a calculation with all the electrons."}, "notes": ["A Bader charge is not an oxidation state: in a salt it's usually smaller, and in an alloy it also counts how the atoms share the space.", "Our own script averages the atoms' charges, and gives any maximum of the density on a bond between two like atoms of a non-metal or metalloid to those atoms.", "The values leave out spin–orbit coupling.", "The remaining notes are on the crystal's structure and ground state.", "The ground state's two gaps alone don't show whether spin–orbit coupling has inverted the bands.", "Without spin–orbit coupling, the gap in r²SCAN+rVV10 of a compound of Pb, Bi or Po can be far wider than the real one, as it is in PbTe and Bi₂Te₃.", "With spin–orbit coupling a gap in r²SCAN+rVV10 is usually too narrow, unless the bands are inverted, so it needn't be nearer the real one than the gap without."], "values": {"mean_charges_e": {"Ba": 1.4, "Bi": -1.82, "I": -0.8}, "mean_basin_volumes_Å3": {"Ba": 30.6, "Bi": 64.7, "I": 59.4}}, "structure": {"cell": {"a": 7.013}, "sites": [["Ba", "3c", 0, 0.5, 0.5], ["Bi", "1b", 0.5, 0.5, 0.5], ["I", "3d", 0.5, 0, 0]], "relaxed_in": "r²SCAN+rVV10", "starting_structure": "a calculated one from the Alexandria database"}, "ground_state": {"method": "r²SCAN+rVV10", "program": "our DFT code", "energy_above_hull_meV_per_atom": 22, "magnetic_order": "none"}, "notes_on_the_results": {"notes": ["The basins leave out 3% of the cell, where the density is under 0.001 electrons per bohr³."]}, "run_times": {"this_property": ["Our DFT code, r²SCAN+rVV10 single point with Bader charges (7 atoms, 108 k-points): 13 s on 4 vCPUs (AMD EPYC)."]}}